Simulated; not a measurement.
{"property": "migration barrier, by several methods", "host": "Ga2O3", "host_structure": "β-phase", "defect": "interstitial Ni", "charge": 2, "unpaired_electrons": 2, "definition": "The highest point of the lowest path that was found on which the guest can travel without end in at least one direction, counted from the defect's lowest form (a form is a relaxed local minimum), at a fixed charge and spin. As for diffusion in equilibrium, the path needn't pass through that form, though a guest that starts there has to get out of it first. The guest may take a host atom's site while that atom stays beside it (within 3.3 Å for the lowest form, unless the path has a lower one, and about 4.5 Å on the way, or 0.3 Å more in the larger cell). It leaves out the energy to form the defect, and any trapping at others. That path is r²SCAN's, for travel along [0 1 0]. A rough first look in r²SCAN tried the charges +2, +1 and 0. This one was taken as the lowest of those over part of the gap. It needn't be the stable one at a given Fermi level.", "in_every_method": "The structures are r²SCAN's, in fixed supercells on the host's r²SCAN lattice, and the other methods' values are at those. A method shares the doubts of those that it builds on. There is no zero-point, thermal or spin–orbit term, and the two functionals have no added dispersion term. The number of unpaired electrons is held. A charged cell has a uniform background, and no correction, which would nearly cancel in a barrier.", "check_against_measurements": "The only measured barriers of interstitials in oxides were of H, Li and He in TiO₂, SnO₂ and In₂O₃. The methods agreed far better with each other than with those. The search can miss a lower form or path, which no later method would mend, and a measured barrier can include trapping or be along a harder direction.", "methods": [{"method": "r²SCAN", "program": "dft", "how": "Plane-wave PAW DFT, on the host's r²SCAN lattice, with the supercell fixed and all atoms free. Forms were relaxed from many starts and joined by climbing-image elastic bands, in r²SCAN at 420 eV, in 90 sites with one mean-value k-point. The search then went on from its low forms and hops in 240 sites with one mean-value k-point. In all it took 333 relaxations and 295 bands in r²SCAN. r²SCAN's barrier is from single points on the deciding structures, at 520 eV with 2×2×2 k-points. Those runs were made earlier, and aren't among the times below.", "known_error": "It missed 5 measured barriers in oxides by 0.42 eV on average (at worst 1.16 too low).", "barrier_eV": 0.47}, {"method": "HSE06", "program": "dft", "how": "r²SCAN's value, plus the change from r²SCAN to HSE06 in self-consistent single points, in 90 sites at 520 eV with one mean-value k-point.", "known_error": "It missed 5 measured barriers in oxides by 0.44 eV on average (at worst 1.17 too low).", "barrier_eV": 0.58}, {"method": "RPA+ on r²SCAN's orbitals", "program": "dft", "how": "r²SCAN's value, plus the change from r²SCAN to exact exchange with random-phase correlation and a local short-range correction, evaluated once on r²SCAN's orbitals. That is for the whole cell of 90 sites at 500 eV, without the cores' correlation, at the one k-point (½, ½, 0).", "known_error": "It missed 5 measured barriers in oxides by 0.47 eV on average (at worst 1.16 too low). Another k-point moved its change by up to 0.24 eV in a test with a small gap, and by 0.03 or less in four others.", "barrier_eV": 0.5, "each_run_with_its_scf": ["34.4 minutes on 32 vCPUs, with 29 GiB", "42.3 minutes on 32 vCPUs, with 29 GiB"]}, {"method": "RPA+ on HSE06's orbitals", "program": "dft", "how": "HSE06's value, plus the change from HSE06 to exact exchange with random-phase correlation and a local short-range correction, evaluated once on HSE06's orbitals. That is for the whole cell of 90 sites at 500 eV, without the cores' correlation, at the one k-point (½, ½, 0).", "known_error": "It missed 5 measured barriers in oxides by 0.47 eV on average (at worst 1.16 too low). Other k-points moved its change by up to 0.05 eV in five hops in Si and Ge.", "barrier_eV": 0.55, "each_run_with_its_scf": ["49.8 minutes on 60 vCPUs, with 43 GiB", "61.1 minutes on 60 vCPUs, with 43 GiB"]}, {"method": "CCSD(T) embedded in RPA+", "program": "dft", "how": "The value in RPA+ on HSE06's orbitals, plus the change when coupled cluster with singles, doubles and perturbative triples replaces it for a region around the defect, in the same cell and at the same k-point. It keeps about 8 to 11 virtual natural orbitals for each occupied one, with an MP2 correction for more. The rest of the crystal stays in RPA+.", "known_error": "It missed 5 measured barriers in oxides by 0.46 eV on average (at worst 1.13 too low). A larger region or more virtual orbitals moved it by up to 0.03 eV in five simple closed-shell hops.", "why_null": "It wasn't run, since a region of whole shells, with all the nearest neighbours of the atoms that change, would have over about 33 occupied orbitals, the limit that was set for these machines' memory.", "barrier_eV": null}], "structures": {"about": "r²SCAN's places in the smaller cell, in Å, of the atoms near the change, at the minimum and then at the saddle, where like atoms are paired by nearness. The saddle needn't lie beside the minimum, so the arrows needn't show a single hop, and an atom's periodic image may be nearer to the guest than the place that is shown.", "unit_cell_ang": [[12.255, 0.0, 0.0], [0.0, 3.039, 0.0], [-1.386, 0.0, 5.64]], "supercell_ang": [[0.0, -9.117, 0.0], [7.513, -4.558, -5.64], [10.869, 0.0, 5.64]], "atoms": ["Ni 0.00 0.00 0.00 → 1.90 -0.76 -2.23", "Ga 4.67 0.00 -1.69 → 3.88 0.06 -0.92", "Ga 1.86 0.00 -1.47 → 0.18 -0.02 -0.34", "O 4.62 1.54 -0.72 → 4.65 1.65 -0.73", "O 4.62 -1.54 -0.72 → 4.67 -1.55 -0.75", "O 2.11 0.00 0.32 → 2.25 -0.20 -0.02", "O 3.15 0.00 -2.77 → 3.43 0.09 -2.79", "O 0.77 -1.50 -1.72 → 0.36 -1.61 -1.67", "O 0.77 1.50 -1.72 → 0.73 1.33 -1.67", "O -1.69 0.00 -0.83 → -1.66 -0.01 -0.75", "O 6.62 0.00 -1.65 → 6.81 0.03 -1.61", "O 0.12 -1.66 1.03 → 0.16 -1.50 0.95", "O 0.12 1.66 1.03 → 0.21 1.48 0.94", "O 1.57 -1.49 -4.69 → 1.54 -1.33 -4.44", "O 5.32 1.43 -3.55 → 5.39 1.57 -3.69", "O 5.32 -1.43 -3.55 → 5.45 -1.51 -3.71", "O 3.15 -3.01 -2.85 → 3.06 -2.85 -2.78", "Ga 0.16 -1.54 -3.49 → -0.09 -1.58 -3.53", "Ga 6.53 0.00 -3.53 → 6.38 0.05 -3.38", "Ga 3.45 -1.58 -4.12 → 3.61 -1.50 -4.12", "Ga 6.52 1.60 -0.34 → 6.54 1.58 -0.46", "Ga 6.52 -1.60 -0.34 → 6.55 -1.52 -0.46", "O -2.14 0.00 1.97 → -2.18 0.06 1.99", "Ga 0.38 3.03 -0.48 → 0.36 2.98 -0.48", "O 6.31 0.00 0.94 → 6.29 0.00 0.94", "Ga 2.04 -1.52 1.66 → 2.08 -1.54 1.60", "Ga 2.04 1.52 1.66 → 2.08 1.58 1.69", "Ga 3.59 3.02 -1.07 → 3.56 3.09 -1.07", "Ga -1.21 -1.55 2.33 → -1.17 -1.47 2.27", "Ga -1.21 1.55 2.33 → -1.11 1.53 2.28", "Ga 0.16 1.54 -3.49 → 0.18 1.49 -3.43", "Ga 3.59 -3.02 -1.07 → 3.61 -3.01 -1.02", "Ga 0.38 -3.03 -0.48 → 0.29 -3.13 -0.43", "Ga 3.45 1.58 -4.12 → 3.50 1.61 -4.03", "Ga -2.59 -1.54 -1.11 → -2.59 -1.57 -1.07", "Ga -2.60 1.54 -1.11 → -2.61 1.51 -1.10", "O 3.95 1.53 1.99 → 3.98 1.51 1.96", "O -0.80 0.00 -3.69 → -0.89 0.03 -3.70", "O 3.95 -1.53 1.99 → 3.97 -1.53 1.94", "O 1.68 0.00 2.82 → 1.76 0.01 2.73"]}, "run_times": ["r²SCAN single point, in the DFT code, 2 runs (91 atoms): 15 to 25 s each on 16 vCPUs (AMD EPYC).", "HSE06 single point, in the DFT code, 2 runs (91 atoms): 130 to 151 s each on 16 vCPUs (AMD EPYC).", "RPA+ single point on r²SCAN's orbitals, in the DFT code, 2 runs (91 atoms): 2,063 to 2,539 s each on 32 vCPUs (AMD EPYC).", "RPA+ single point on HSE06's orbitals, in the DFT code, 2 runs (91 atoms): 2,991 to 3,666 s each on 60 vCPUs (Intel Xeon)."]}